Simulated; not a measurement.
{"formula": "Cs2SrEuSb2", "space_group": "P-4m2", "property": "band gap", "method": {"name": "HSE06, without phonons or spin–orbit coupling, but for the values that name the coupling", "program": "our DFT code", "known_error": "In our tests on three rock-salt chalcogenides of divalent europium, HSE06's gap was 1 to 1.5 eV narrower than the measured one, and we have no test on its other compounds."}, "notes": ["Whether the gap is direct is judged in the zone of the magnetic cell, which is twice as large as the crystal's primitive cell and folds its bands.", "With divalent europium this gap depends on the code: VASP's is usually about 0.3 eV narrower than our DFT code's.", "That is with the moments along c, and is only an estimate, since a magnet's band edges may be other states in the two methods.", "The remaining notes are on the crystal's structure and ground state.", "r²SCAN can make the volume of a compound of divalent Eu 5% too small.", "r²SCAN puts europium's filled 4f states too high, so the real gap may be much wider than r²SCAN's.", "r²SCAN+rVV10 can choose the wrong magnetic order, or give one to a crystal that really has none."], "values": {"band_gap_eV": 1.92, "gap_type": "direct", "least_direct_gap_eV": 1.92, "band_gap_with_spin_orbit_eV": 1.63}, "structure": {"cell": {"a": 5.616, "c": 8.792}, "sites": [["Cs", "2g", 0, 0.5, 0.3687], ["Sr", "1a", 0, 0, 0], ["Eu", "1b", 0.5, 0.5, 0], ["Sb", "2g", 0, 0.5, 0.8051]], "relaxed_in": "r²SCAN+rVV10", "starting_structure": "a calculated one from the Open Quantum Materials Database"}, "ground_state": {"method": "r²SCAN+rVV10", "program": "our DFT code", "energy_above_hull_meV_per_atom": 2, "band_gap_eV": 0.69, "band_gap_with_spin_orbit_eV": 0.39, "magnetic_order": "antiferromagnetic"}, "notes_on_the_results": {"notes": ["The gap with spin–orbit coupling is HSE06's, less the 0.29 eV that the coupling takes from the gap in r²SCAN+rVV10 on this structure."]}, "run_times": {"this_property": ["Our DFT code, HSE06 single point with band energies (12 atoms, 3×3×3 k-mesh, bands at 5 k-points, spin-polarised): 78 s on 16 vCPUs (Intel Xeon)."]}}